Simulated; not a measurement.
{"formula": "AgBi2Se3Cl", "space_group": "P2_1/m", "property": "point defect", "of": {"defect": "N on Se's site", "site": ["Se", "2e", 0.0458, 0.25, 0.151]}, "method": {"name": "r²SCAN+rVV10 supercell at one k-point, searched from several starting structures in PBEsol, corrected for its size, and set against HSE06's band edges", "program": "VASP 6.6.1, with our DFT code for the band edges and the permittivity, and pydefect 0.10.1 for the correction", "known_error": "Twenty-four acceptors' levels were 0.26 eV from measured ones on average, and mostly too deep; formation energies were 0.5 eV off for Schottky and Frenkel pairs, nearly all in halides, and a like calculation of neutral oxygen vacancies was 0.8 eV off."}, "notes": ["Cl₂ and N₂ are taken as no richer than at 1000 K and 1 bar, and all else is at 0 K.", "Only the nearest neighbours are listed, so longer bonds may be left out.", "The remaining notes are on the crystal's structure and ground state.", "r²SCAN+rVV10 puts Cu's and Ag's filled d levels too high, so such a compound's gap is typically 0.6 to 1.1 eV too narrow, and can close.", "With spin–orbit coupling a gap in r²SCAN+rVV10 is usually too narrow, so it needn't be nearer the real one than the gap without."], "values": {"host_band_gap_eV": 1.1, "stable_charges": [0, -1], "transition_levels": [{"charges": "0/-1", "above_valence_band_eV": 0.0, "below_conduction_band_eV": 1.1, "kind": "shallow acceptor"}], "formation_energy_with_fermi_level_at_valence_band_top_eV": {"0": 3.58, "-1": 3.58}, "formation_energy_with_fermi_level_in_mid_gap_eV": 3.03, "growth_for_these_energies": {"favours_the_defect": "most", "chemical_potentials_from_elements_at_0_K_eV": {"N": -1.03, "Se": -0.5}, "in_equilibrium_with": ["elemental Ag", "N₂ gas at 1000 K and 1 bar", "solid BiSeCl from the Materials Project", "solid Bi₂Se₃ from the Materials Project"]}}, "structure": {"cell": {"a": 8.025, "b": 4.105, "c": 11.145, "beta": 104.13}, "sites": [["Ag", "2e", 0.0488, 0.25, 0.4136], ["Bi", "2e", 0.1912, 0.25, 0.9329], ["Bi", "2e", 0.5334, 0.25, 0.3425], ["Se", "2e", 0.0458, 0.25, 0.151], ["Se", "2e", 0.2024, 0.25, 0.6649], ["Se", "2e", 0.69, 0.25, 0.5884], ["Cl", "2e", 0.5948, 0.25, 0.9021]], "relaxed_in": "r²SCAN+rVV10", "starting_structure": "a measured one from the Crystallography Open Database"}, "ground_state": {"method": "r²SCAN+rVV10", "program": "our DFT code", "energy_above_hull_meV_per_atom": 0, "magnetic_order": "none"}, "notes_on_the_results": {"notes": ["Charges from +1 to −1 were calculated, in a supercell of 56 atoms whose images lie 11.5 Å apart. There, at one mean-value k-point, away from Γ, VASP relaxed ten defect structures with PBEsol, and then, with r²SCAN+rVV10, the best at each charge that the defect held. A relaxation stops, often at its first step in the second functional, once it is predicted to gain under 4 meV more in the first or 8 meV in the second, and that gain is counted. One that runs out of steps may have up to 50 meV left. The size correction (after Kumagai and Oba) uses a static permittivity of 21 to 115 by axis. Of three sites it is on the one that is lowest at a charge of −1, by 0.02 and 0.41 eV in PBEsol. Its other charges were started only there, and on another site its levels may differ.", "Aligned by the mean electrostatic potential, HSE06's valence-band top lies 0.28 eV below r²SCAN+rVV10's, and its conduction-band bottom 0.13 eV above r²SCAN+rVV10's, whose gap is 0.70 eV with the supercell's settings. These values leave out spin–orbit coupling, which narrows the ground state's gap by 0.23 eV. Unless it is said below, a deep level stays put while those edges move, so its depth changes by that edge's shift.", "The level (0/−1) is shallow: no deeper state of its hole was found by a search that began in PBEsol, and a hydrogen-like model with a calculated band mass of 0.56 free-electron masses binds it by under 0.01 eV.", "At a charge of −1, it has 3 Bi at 2.24 Å, where Se had 3 Bi at 2.80 to 2.94 Å and 1 Ag at 2.92 Å (of which 1 Ag is now 3.28 Å away), and lies 0.6 Å off the site."]}, "run_times": {"this_property": ["Our DFT code, r²SCAN single point (14 atoms, 30 k-points): 15 s on 4 vCPUs (AMD EPYC).", "Our DFT code, r²SCAN single point (14 atoms, 120 k-points): 10 s on 16 vCPUs (AMD EPYC).", "Our DFT code, r²SCAN single point with band energies, 2 runs (14 atoms, 70 k-points): 16 s (bands at 79 k-points) and 20 s (bands at 134 k-points) on 16 vCPUs (AMD EPYC).", "Our DFT code, r²SCAN single point with band energies, 3 runs (14 atoms, 70 k-points): from 20 s (bands at 5 k-points) to 22 s (bands at 10 k-points) on 4 vCPUs (AMD EPYC), summing to 63 s.", "Our DFT code, HSE06 single point with band energies (14 atoms, 48 k-points, bands at 6 k-points): 5.1 min on 16 vCPUs (AMD EPYC).", "Our DFT code, HSE06 single point (14 atoms, 48 k-points): 3.6 min on 16 vCPUs (AMD EPYC).", "Our DFT code, r²SCAN single point with band energies (14 atoms, 70 k-points, bands at 4 k-points): 19 s on 4 vCPUs (AMD EPYC).", "Our DFT code, r²SCAN DFPT Γ-point phonons, permittivity and Born charges with their ground state (14 atoms, 70 k-points, 270-point k-mesh for the density and further k-points of its own for the field's response): 5.3 min on 16 vCPUs (AMD EPYC).", "Our DFT code, r²SCAN DFPT Γ-point phonons with their ground state (14 atoms, 240 k-points): 2.6 min on 16 vCPUs (AMD EPYC).", "pydefect, finite-size charge corrections, 9 runs: 2 to 3 s each on 4 vCPUs, summing to 21 s.", "Its runs, timed or not, include those on the perfect crystal, and any on an element, but not those behind its hull of competing phases."]}}